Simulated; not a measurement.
{"formula": "YRh2Au", "space_group": "P4/mmm", "property": "plasma frequency and Fermi velocity", "method": {"name": "r²SCAN", "program": "The DFT code and BoltzTraP2 26.3.1", "known_error": "In our tests on 28 metals, its plasma frequencies missed the measured ones by 13% in the median and were mostly too high, most of all in the magnets Fe and FeSn, at 1.7 and 2.6 times the measured."}, "notes": ["BoltzTraP2 interpolated the bands from 270 irreducible k-points. The sums over the Fermi surface are at 300 K, without spin–orbit coupling. The plasma frequency is Drude's, unscreened. All electrons are taken to have one mean free path λ, which isn't calculated. Correlations that make electrons heavier are left out.", "These are the figures of the magnetic order that is given, and can change much with that order.", "The remaining notes are on the crystal's structure and ground state.", "The magnetic orders were compared without spin–orbit coupling, which is strong on Rh, and can change which is lowest."], "caution": "The crystal's structure or ground state is in some doubt; see the notes after the results.", "values": {"plasma_frequency_eV": 4.92, "rms_fermi_velocity_1e5_m_per_s": 4.58, "resistivity_times_mean_free_path_1e-16_ohm_m2": 9.97, "lowest_plasma_frequency_eV": 4.66, "highest_plasma_frequency_eV": 5.04, "resistivity_times_mean_free_path_along_best_axis_1e-16_ohm_m2": 9.3, "resistivity_times_mean_free_path_along_worst_axis_1e-16_ohm_m2": 11.6, "spin_polarisation_of_current_percent": -13}, "structure": {"cell": {"a": 4.17, "c": 3.938}, "sites": [["Y", "1a", 0, 0, 0], ["Rh", "2e", 0, 0.5, 0.5], ["Au", "1c", 0.5, 0.5, 0]], "relaxed_in": "r²SCAN", "starting_structure": "a calculated one from the Alexandria database"}, "ground_state": {"method": "r²SCAN", "program": "dft", "energy_above_hull_meV_per_atom": 52, "magnetic_order": "ferromagnetic"}, "notes_on_the_results": {"notes": ["The plasma frequency is 5.04 eV in the ab plane and 4.66 along c, with a root mean square of 4.92.", "The resistivity times λ is 9.30 × 10⁻¹⁶ Ω m² in the ab plane and 11.6 along c, with a harmonic mean of 9.97.", "The mean plasma frequency is 3.25 eV for the majority spin and 3.69 eV for the minority spin, which add in squares. In these sums the two spins have 0.25 and 0.51 states per eV and atom, with root-mean-square velocities of 5.27 and 4.20 × 10⁵ m/s. With one relaxation time, the current's spin polarisation is 13%, in favour of the minority spin.", "The remaining notes are on the crystal's structure and ground state.", "DFT often gives a metal weak moments that the real one lacks, so this one's may not be real."]}, "run_times": {"this_property": ["r²SCAN single point with band energies, 3 runs (4 atoms, 2,904 k-points, spin-polarised): from 9 s (bands at 270 k-points) to 16 s (bands at 320 k-points) on 16 vCPUs (AMD EPYC), summing to 36 s.", "BoltzTraP2, band interpolation and Boltzmann transport, 2 runs (4 atoms, 10 bands): 14 s (115 irreducible k-points) and 15 s (270 irreducible k-points) on 4 vCPUs (AMD EPYC).", "Together these used 12 vCPU-minutes."]}}